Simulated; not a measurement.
{"formula": "AgBr", "space_group": "Fm-3m", "property": "relaxed structure and formation energy", "method": {"name": "r²SCAN", "program": "dft", "known_error": "On oxides and halides in our tests, it missed measured formation enthalpies by 0.07 eV per atom and volumes by 1% on average. Its competing phases and elements may have used any of our builds. Put on one zero, their energies agreed within 0.13 meV per atom in nine of ten, but about one magnetic run in fifty ended in another state."}, "notes": ["A learned potential took the relaxation's first steps, and DFT finished it. No distortion of lower symmetry was looked for, except any that an order of spins or orbitals brings, so the crystal may be unstable against one.", "The hull is built from a list of measured and predicted phases of these elements, in the same method. Most of those were relaxed by a learned potential and then loosely by DFT, which in a few left the potential's cell as it was.", "In our tests the cohesive energies of 22 transition metals missed by 0.4 eV per atom on average, and a compound carries its elements' errors in proportion.", "The formation energy is relative to fcc Ag and solid Br₂.", "r²SCAN puts Cu's and Ag's filled d levels too high, so such a compound's gap is typically 1 to 2 eV too narrow, and can close."], "caution": "Some of these results are doubtful; see the notes after them.", "values": {"formation_energy_eV_per_atom": -0.456, "energy_above_hull_meV_per_atom": 0, "cohesive_energy_eV_per_atom": 2.56, "band_gap_eV": 1.29, "gap_is_direct": false, "least_direct_gap_eV": 3.2, "density_g_per_cm3": 6.44, "volume_Å3_per_atom": 24.21, "magnetic_order": "none", "dimensions_of_bonding": 3, "is_polar": false, "nearest_neighbours_Å": {"Ag–Br": 2.89}, "neighbours": {"Ag": "6 Br at 2.89 Å [AgBr₆ octahedron]", "Br": "6 Ag at 2.89 Å"}, "lowest_mixture_of_other_formulas": [{"formula": "Ag5Br6", "space_group": "C2/m", "share_of_atoms": 0.917, "formation_energy_eV_per_atom": -0.438, "structure_is_from": "Alexandria"}, {"formula": "Ag", "share_of_atoms": 0.083}], "energy_above_that_mixture_meV_per_atom": -54}, "measured": ["Measured at an unlisted temperature: a = 5.772 Å (Hull and Keen, Physical Review B, 1999; COD 9011682). The relaxed volume is 0.7% larger.", "The measured enthalpy of formation is −0.52 eV per atom, at 298 K, from a thermochemical table, taken here to be of the form with space group Fm-3m (quoted by the CRC Handbook of Chemistry and Physics, 2000). Measured enthalpies take bromine as liquid, and the calculation as solid.", "The measured band gap is 2.69 eV, an indirect gap, at 4.2 K, by optical absorption, on a pure crystal, taken here to be of the form with space group Fm-3m (Joesten, thesis, 1966).", "The measured binding energy of the exciton is 0.032 eV, for the indirect exciton, at 2 K, from the exciton's diamagnetic shift (Stolz et al., Journal of Physics C: Solid State Physics, 1983).", "The measured electron mass is 0.215 mₑ (quoted by Rui et al., Nanomaterials, 2018).", "Another published value of the electron mass is 0.282 mₑ, a polaron mass, not the bare band mass, by cyclotron resonance (quoted by Devreese, arXiv:0709.4140, 2007).", "The measured bulk modulus is 40.5 GPa, at 300 K (quoted by Jochym and Parlinski, arXiv:1301.6254, 2013).", "The measured melting point is 705 K (quoted by Mousatov and Hartnoll, arXiv:1908.04792, 2019).", "The measured heat capacity is 26.2 J/(K·mol of atoms), at 298 K, from a thermochemical table (quoted by the CRC Handbook of Chemistry and Physics, 2000).", "The measured standard entropy is 53.55 J/(K·mol of atoms), at 298 K, from a thermochemical table (quoted by the CRC Handbook of Chemistry and Physics, 2000).", "The measured linear thermal expansion is 34.1 × 10⁻⁶/K, at room temperature (quoted by Schick et al., arXiv:1701.03966, 2017).", "The measured thermal conductivity of the lattice is 1.1 W/(m K), at room temperature (quoted by Knoop, thesis, 2022).", "The measured highest zone-centre phonon that isn't an LO mode is 85 cm⁻¹, at 25 K, from reflection spectra, on a bulk crystal (Strimer and co-authors).", "The measured static permittivity is 12.5, at room temperature (quoted by Young and Frederikse, Journal of Physical and Chemical Reference Data, 1973).", "The measured refractive index is 2.253, for light of 589.3 nm (quoted by Nezamabadi et al., European Journal of Mineralogy, 2025).", "The measured electron mobility is 60 cm²/(V s), by the Hall effect (quoted by Rui et al., Nanomaterials, 2018).", "The measured hole mobility is 2 ± 0.5 cm²/(V s), at 300 K, by the Hall effect (Hanson, thesis, 1960).", "The measured isotropic chemical shift of its Br atoms is 169.3 ppm, relative to solid KBr (quoted by Yates and Bartók, Faraday Discussions, 2025).", "The measured heat of fusion is 4.25 kJ per mole of atoms, at 700 K, by copper-block calorimetry, on a single crystal (Pankratz, Bureau of Mines Report of Investigations 7430, 1970).", "The measured activation energy for migration of its Ag atoms is 0.05 eV, for an interstitial silver ion (quoted by Wikipedia).", "The measured elastic constants are C₁₁ = 56.1 GPa, C₁₂ = 32.7 GPa and C₄₄ = 7.2 GPa, at 300 K (quoted by Jochym and Parlinski, arXiv:1301.6254, 2013).", "A measured enthalpy of formation is usually for about 298 K, and from the elements in their standard states. It includes zero-point motion and the heat that the compound and its elements take up from 0 K, which a calculated formation energy leaves out.", "A measured gap includes the effects of vibrations and of spin–orbit coupling, which usually narrow it, and an optical one is lower again by the exciton's binding. Where the gap is indirect, a value that isn't said to be direct or indirect may be the lowest direct gap.", "Measured: band gap 2.5 eV (powder, UV-vis diffuse reflectance).", "Measured: band gap 2.8 eV (probably optical gap).", "Measured: cohesive energy 496.8 kJ/mol (enthalpy of atomisation at 298 K).", "Measured: cohesive energy 496.8 kJ/mol (298 K).", "Measured: density 6473 kg/m³, or 6.473 g/cm³ (cubic, 293 K).", "Measured: density 6.44 g/cm³ (cubic).", "Measured: density 6.473 g/cm³ (bromyrite, 298 K).", "Measured: formation enthalpy -100.6 kJ/mol (rock-salt, 298 K).", "Measured: formation enthalpy -100.4 kJ/mol (298.15 K).", "Measured: formation enthalpy -100.37 kJ/mol (298 K).", "Measured on AgBr (phase not stated): smallest direct gap 4.44 eV (4.2 K, exciton peak plus binding energy, optical absorption).", "Measured: volume 24.07 Å³/atom (diffraction)."], "structure": {"cell": {"a": 5.786}, "sites": [["Ag", "4a", 0, 0, 0], ["Br", "4b", 0.5, 0.5, 0.5]], "relaxed_in": "r²SCAN", "before_relaxation": {"source": "a measured one from the Crystallography Open Database", "space_group": "Fm-3m", "cell": {"a": 5.772}, "sites": [["Ag", "4a", 0, 0, 0], ["Br", "4b", 0.5, 0.5, 0.5]]}}, "notes_on_the_results": {"notes": ["Through its 6 Br, Ag shares edges with 12 Ag, and corners with 6 Ag (Ag–Br–Ag 180°).", "Another structure of this formula, one from the Materials Project in space group P2_1/m, lies 1 meV per atom above the crystal, which counts as a tie, and has nearly the same volume.", "The relaxed crystal is itself among the listed phases, one from the Materials Project, and the Materials Project or the COD lists a sample in its space group.", "No lower state came from starting with parallel or opposed spins.", "The band gap is indirect, from L to Γ. The least direct gap lies at a point near k = (0.04, 0.04, 0). Here k is in the reciprocal axes of the conventional cell."]}, "run_times": {"relaxation_and_ground_state": ["r²SCAN single point, 5 runs: from 3 s (2 atoms, 128 k-points, light settings) to 6 s (2 atoms, 6×6×6 k-mesh, spin-polarised) on 4 vCPUs (Intel Xeon), summing to 20 s.", "r²SCAN relaxation (2 atoms, 6×6×6 k-mesh, 4 steps): 5 s on 4 vCPUs (Intel Xeon).", "r²SCAN single point with band energies, 3 runs (2 atoms, 6×6×6 k-mesh): from 4 s (bands at 46 k-points) to 5 s (bands at 8 k-points) on 4 vCPUs (Intel Xeon), summing to 13 s.", "Together these used 2.5 vCPU-minutes."]}}